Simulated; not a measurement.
{"formula": "Nb2Co2InSb", "space_group": "I-42d", "property": "Bader charges", "method": {"name": "r²SCAN, with Bader's analysis of the density", "program": "our DFT code", "known_error": "In our tests on over 100 crystals, our DFT code's and VASP's mean charges of an element differed by 0.01 e in the median, and by about 0.3 e at most, in perchlorates, where our DFT code's match a calculation with all the electrons."}, "notes": ["A Bader charge is not an oxidation state: in a salt it's usually smaller, and in an alloy it also counts how the atoms share the space.", "Our own script averages the atoms' charges, and gives any maximum of the density on a bond between two like atoms of a non-metal or metalloid to those atoms.", "The values leave out spin–orbit coupling.", "The remaining notes are on the crystal's structure and ground state.", "In an intermetallic compound, boride, carbide or silicide of a transition metal, the gap in r²SCAN can be too wide as well as too narrow."], "values": {"mean_charges_e": {"Nb": 1.13, "Co": -0.94, "In": -0.08, "Sb": -0.3}, "mean_basin_volumes_Å3": {"Nb": 15.6, "Co": 15.2, "In": 20.0, "Sb": 22.4}}, "structure": {"cell": {"a": 5.924, "c": 11.856}, "sites": [["Nb", "8c", 0, 0, 0.2473], ["Co", "8d", 0.2622, 0.25, 0.125], ["In", "4a", 0, 0, 0], ["Sb", "4b", 0, 0, 0.5]], "relaxed_in": "r²SCAN", "starting_structure": "a calculated one from the Open Quantum Materials Database"}, "ground_state": {"method": "r²SCAN", "program": "our DFT code", "energy_above_hull_meV_per_atom": 0, "magnetic_order": "none"}, "run_times": {"this_property": ["Our DFT code, r²SCAN single point with Bader charges (12 atoms, 200 k-points): 57 s on 4 vCPUs (AMD EPYC)."]}}